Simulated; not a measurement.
{"formula": "Pt2TlSn", "space_group": "Pmmn", "property": "plasma frequency and Fermi velocity", "method": {"name": "r²SCAN", "program": "The DFT code and BoltzTraP2 26.3.1", "known_error": "In our tests on 28 metals, its plasma frequencies missed the measured ones by 13% in the median and were mostly too high, most of all in the magnets Fe and FeSn, at 1.7 and 2.6 times the measured."}, "notes": ["BoltzTraP2 interpolated the bands from 1404 irreducible k-points. The sums over the Fermi surface are at 300 K, without spin–orbit coupling. The plasma frequency is Drude's, unscreened. All electrons are taken to have one mean free path λ, which isn't calculated. Correlations that make electrons heavier are left out."], "structure": {"origin_choice": 2, "cell": {"a": 4.135, "b": 5.53, "c": 7.355}, "sites": [["Pt", "4e", 0.25, 0.0007, 0.2319], ["Tl", "2a", 0.25, 0.25, 0.5755], ["Sn", "2b", 0.25, 0.75, 0.9174]], "relaxed_in": "r²SCAN", "starting_structure": "a calculated one from the Alexandria database"}, "values": {"plasma_frequency_eV": 6.29, "rms_fermi_velocity_1e5_m_per_s": 9.59, "resistivity_times_mean_free_path_1e-16_ohm_m2": 12.3, "lowest_plasma_frequency_eV": 4.83, "highest_plasma_frequency_eV": 7.15, "resistivity_times_mean_free_path_along_best_axis_1e-16_ohm_m2": 9.27, "resistivity_times_mean_free_path_along_worst_axis_1e-16_ohm_m2": 20.2}, "ground_state": {"method": "r²SCAN", "program": "dft", "energy_above_hull_meV_per_atom": 0, "magnetic_order": "none"}, "notes_on_the_results": {"notes": ["The plasma frequency is 7.15 eV along a, 6.66 along c and 4.83 along b, with a root mean square of 6.29. On their own k-mesh, these sums have 0.35 states per eV and atom at the Fermi level.", "The resistivity times λ is 9.27 × 10⁻¹⁶ Ω m² along a, 11.7 along c and 20.2 along b, with a harmonic mean of 12.3."]}, "run_times": {"this_property": ["r²SCAN single point with band energies (8 atoms, 280 k-points, bands at 90 k-points): 29 s on 4 vCPUs (Intel Xeon).", "r²SCAN single point with band energies, 6 runs (8 atoms, 280 k-points): from 10 s (bands at 320 k-points) to 31 s (bands at 1,404 k-points) on 16 vCPUs (Intel Xeon), summing to 1.8 min.", "BoltzTraP2, band interpolation and Boltzmann transport, 4 runs (8 atoms, 6 bands): from 11 s (90 irreducible k-points) to 28 s (1,404 irreducible k-points) on 4 vCPUs (AMD EPYC), summing to 67 s.", "Together these used 34 vCPU-minutes."]}}